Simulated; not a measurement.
{"formula": "C10H11N3O3", "space_group": "P-1", "property": "relaxed structure and formation energy", "method": {"name": "r²SCAN+rVV10", "program": "dft", "known_error": "On molecular and organic crystals with hydrogen in our tests, none with a Hubbard U, it put 14 formation energies 0.1 eV per atom below their measured enthalpies, and made volumes 5% too small, on average. Its competing phases and elements may have used any of our builds. Put on one zero, their energies agreed within 0.13 meV per atom in nine of ten, but about one magnetic run in fifty ended in another state."}, "notes": ["The hull is built from a list of measured and predicted phases of these elements, in the same method. Most of those were relaxed by a learned potential and then loosely by DFT, which in a few left the potential's cell as it was.", "The formation energy leaves out zero-point energy, which matters with so much hydrogen.", "The cohesive energy is relative to free atoms, and not to free molecules.", "An organic compound can lie far above the hull and still keep, since its bonds change only over high barriers.", "The groups are judged by their atoms' distances, and leave out bonds to metals.", "A label such as C1 counts that element's sites, in the structure's order.", "The formation energy is relative to graphite, H₂ molecules, O₂ molecules and N₂ molecules.", "Our list of phases has no other structure of this formula, so none was compared.", "In a crystal of molecules, the gap in r²SCAN+rVV10 was typically 35 to 45% narrower than by G₀W₀ in our tests."], "structure": {"cell": {"a": 5.003, "b": 7.976, "c": 12.633, "alpha": 90.52, "beta": 97.65, "gamma": 104.51}, "sites": [["C", "2i", 0.0103, 0.2836, 0.0637], ["C", "2i", 0.0576, 0.431, 0.2648], ["C", "2i", 0.1749, 0.7067, 0.7764], ["C", "2i", 0.1982, 0.6277, 0.6121], ["C", "2i", 0.2061, 0.7832, 0.8776], ["C", "2i", 0.2006, 0.1965, 0.5912], ["C", "2i", 0.242, 0.4199, 0.1017], ["C", "2i", 0.2673, 0.4957, 0.2022], ["C", "2i", 0.4193, 0.1182, 0.309], ["C", "2i", 0.5017, 0.0529, 0.6862], ["H", "2i", 0.0242, 0.1741, 0.5277], ["H", "2i", 0.1335, 0.2247, 0.6671], ["H", "2i", 0.2768, 0.628, 0.5363], ["H", "2i", 0.2673, 0.1164, 0.2383], ["H", "2i", 0.3808, 0.8886, 0.91], ["H", "2i", 0.4191, 0.0791, 0.7593], ["H", "2i", 0.3116, 0.8422, 0.3197], ["H", "2i", 0.3291, 0.1409, 0.3801], ["H", "2i", 0.4033, 0.4635, 0.0525], ["H", "2i", 0.3644, 0.3091, 0.574], ["H", "2i", 0.4479, 0.5995, 0.2316], ["O", "2i", 0.1907, 0.2644, 0.9064], ["O", "2i", 0.2012, 0.9155, 0.0748], ["O", "2i", 0.2974, 0.0441, 0.5963], ["N", "2i", 0.0007, 0.7937, 0.0416], ["N", "2i", 0.037, 0.4772, 0.3675], ["N", "2i", 0.336, 0.7391, 0.6949]], "relaxed_in": "r²SCAN+rVV10", "before_relaxation": {"source": "a measured one from the Crystallography Open Database", "space_group": "P-1", "cell": {"a": 4.794, "b": 8.453, "c": 13.411, "alpha": 97.35, "beta": 94.85, "gamma": 101.27}, "sites": [["C", "2i", 0.0115, 0.2834, 0.0659], ["C", "2i", 0.0711, 0.425, 0.2632], ["C", "2i", 0.1522, 0.7088, 0.7751], ["C", "2i", 0.1663, 0.6297, 0.6145], ["C", "2i", 0.1891, 0.7836, 0.875], ["C", "2i", 0.203, 0.18, 0.5962], ["C", "2i", 0.2353, 0.4169, 0.1013], ["C", "2i", 0.2654, 0.4889, 0.2005], ["C", "2i", 0.4532, 0.1251, 0.3064], ["C", "2i", 0.4603, 0.0368, 0.6945], ["H", "2i", 0.077, 0.169, 0.542], ["H", "2i", 0.13, 0.223, 0.661], ["H", "2i", 0.232, 0.631, 0.548], ["H", "2i", 0.323, 0.119, 0.245], ["H", "2i", 0.335, 0.872, 0.9], ["H", "2i", 0.365, 0.069, 0.757], ["H", "2i", 0.365, 0.874, 0.3049], ["H", "2i", 0.37, 0.15, 0.37], ["H", "2i", 0.379, 0.46, 0.059], ["H", "2i", 0.382, 0.265, 0.59], ["H", "2i", 0.427, 0.586, 0.2256], ["O", "2i", 0.1727, 0.2623, 0.9081], ["O", "2i", 0.2044, 0.9078, 0.0716], ["O", "2i", 0.2722, 0.0279, 0.6068], ["N", "2i", 0.0091, 0.7921, 0.04], ["N", "2i", 0.0574, 0.4718, 0.3651], ["N", "2i", 0.303, 0.7415, 0.6945]]}}, "values": {"formation_energy_eV_per_atom": -0.137, "energy_above_hull_meV_per_atom": 336, "cohesive_energy_eV_per_atom": 4.79, "band_gap_eV": 2.41, "gap_is_direct": false, "least_direct_gap_eV": 2.5, "density_g_per_cm3": 1.52, "volume_Å3_per_atom": 8.95, "magnetic_order": "none", "covalent_groups_of_non_metals_per_formula_unit": {"C10H11N3O3": 1}, "dimensions_of_bonding": 0, "is_polar": false, "nearest_neighbours_Å": {"C–H": 1.08, "O–N": 1.23, "C–N": 1.32, "C–O": 1.41}, "neighbours": {"C1, C2 and C3": "2 C at 1.38 to 1.42 Å and 1 N at 1.37 to 1.45 Å", "C4": "1 H at 1.08 Å and 2 N at 1.32 and 1.36 Å (N–C–N 114°)", "C5, C7 and C8": "1 H at 1.08 Å and 2 C at 1.38 to 1.40 Å (C–C–C 115 to 121°)", "C6": "3 H (1 at 1.09 and 2 at 1.10 Å) and 1 O at 1.42 Å", "C9": "2 H at 1.09 Å (109° apart), 1 N at 1.45 Å and 1 C at 1.51 Å (N–C–C 111°)", "C10": "2 H at 1.10 Å (108° apart), 1 O at 1.41 Å and 1 C at 1.51 Å (O–C–C 108°)", "H1, H2, H3, H4, H5, H6, H7, H8, H9, H10 and H11": "1 C at 1.08 to 1.10 Å", "O1 and O2": "1 N at 1.23 Å", "O3": "2 C at 1.41 and 1.42 Å (111° apart)", "N1": "2 O at 1.23 Å (123° apart) and 1 C at 1.45 Å", "N2": "2 C at 1.32 and 1.37 Å (104° apart)", "N3": "3 C (1 at 1.36, 1 at 1.38 and 1 at 1.45 Å)"}, "lowest_mixture_of_other_formulas": [{"formula": "NH4CH2O2N", "space_group": "Ibam", "share_of_atoms": 0.407, "formation_energy_eV_per_atom": -0.731, "structure_is_from": "the Materials Project"}, {"formula": "C", "share_of_atoms": 0.333}, {"formula": "NH3·H2O", "space_group": "Pbca", "share_of_atoms": 0.259, "formation_energy_eV_per_atom": -0.675}], "energy_above_that_mixture_meV_per_atom": 336}, "measured": ["Measured at 296 K: a = 4.794 Å, b = 8.453 Å, c = 13.411 Å, α = 97.35°, β = 94.85° and γ = 101.27° (Acta Crystallographica E, 2005; COD 2206720). The relaxed volume is 8.0% smaller. In the measured cell, the relaxed fractional coordinates put every atom but H within 0.26 Å of its measured place, and every H within 0.48 Å. A measured place of H is often rough, above all where it was found with X-rays, which hardly see H and put it too near the atom that it is bonded to."], "notes_on_the_results": {"notes": ["DFT reaches this structure both by itself and after a learned potential has taken the relaxation's first steps. No distortion of lower symmetry was looked for, except any that an order of spins or orbitals brings, so the crystal may be unstable against one.", "Its volume ends 8% smaller than in the measured structure from which it began. The calculation leaves out thermal and zero-point expansion.", "The strongest bonds, judged by their lengths, form separate C₁₀H₁₁O₃N₃ groups, and the shortest contact between those is H–H at 1.76 Å. Between atoms other than H it is O–N at 3.07 Å.", "No moments survive from a start with parallel spins.", "The band gap is indirect, from a point near k = (0.02, −0.38, 0.21) to a point near k = (0.36, −0.33, 0.19). The least direct gap lies at a point near k = (0.18, −0.28, 0.2). Here k is in the reciprocal axes of the conventional cell."]}, "run_times": {"relaxation_and_ground_state": ["The learned potential PET-MAD, first guess at the structure, which DFT may not use (54 atoms): 37 s on 4 vCPUs (Intel Xeon).", "r²SCAN+rVV10 single point, 2 runs (54 atoms, 20 k-points, spin-polarised): 13 to 16 s each on 16 vCPUs (Intel Xeon).", "r²SCAN+rVV10 relaxation, 5 runs (54 atoms): from 5 s (24 k-points, 2 steps) to 36 s (100 k-points, 2 steps) on 16 vCPUs, summing to 2.0 min.", "r²SCAN+rVV10 single point with band energies, 2 runs (54 atoms, 24 k-points): 19 s (bands at 45 k-points) and 26 s (bands at 82 k-points) on 16 vCPUs (Intel Xeon).", "Together these used 54 vCPU-minutes."]}}